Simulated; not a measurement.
{"formula": "Ga5Al3", "space_group": "C2/m", "property": "relaxed structure and formation energy", "method": {"name": "r²SCAN", "program": "dft", "known_error": "On alloys and other crystals with few anions or none in our tests, it missed measured formation enthalpies by 0.05 eV per atom and volumes by 1.5% on average. Its competing phases and elements may have used any of our builds. Put on one zero, their energies agreed within 0.13 meV per atom in nine of ten, but about one magnetic run in fifty ended in another state."}, "notes": ["The hull is built from a list of measured and predicted phases of these elements, in the same method. Most of those were relaxed by a learned potential and then loosely by DFT, which in a few left the potential's cell as it was.", "The states at the Fermi level are averaged over about 0.1 eV.", "A label such as Ga1 counts that element's sites, in the structure's order.", "The formation energy is relative to α-Ga and fcc Al."], "values": {"formation_energy_eV_per_atom": 0.112, "energy_above_hull_meV_per_atom": 112, "cohesive_energy_eV_per_atom": 3.01, "band_gap_eV": 0.0, "states_at_fermi_level_per_eV_per_atom": 0.38, "unenhanced_sommerfeld_coefficient_mJ_per_K2_per_mol_of_atoms": 0.91, "density_g_per_cm3": 5.29, "volume_Å3_per_atom": 16.85, "magnetic_order": "none", "dimensions_of_bonding": 3, "is_polar": false, "nearest_neighbours_Å": {"Ga–Al": 2.82, "Ga–Ga": 2.86}, "neighbours": {"Ga1": "8 Ga (2 at 2.86, 4 at 2.87 and 2 at 2.89 Å) and 4 Al at 2.92 Å [cuboctahedron]", "Ga2": "5 Al at 2.82 to 2.88 Å and 7 Ga at 2.86 to 2.96 Å [cuboctahedron]", "Ga3": "7 Al (2 at 2.84, 3 at 2.85 and 2 at 2.88 Å) and 5 Ga (2 at 2.88, 1 at 2.89 and 2 at 2.92 Å) [cuboctahedron]", "Al1": "8 Ga (2 at 2.82, 2 at 2.84 and 4 at 2.85 Å) and 4 Al at 2.92 Å [cuboctahedron]", "Al2": "10 Ga at 2.84 to 2.92 Å and 2 Al at 2.92 Å [cuboctahedron]"}, "lowest_mixture_of_other_formulas": [{"formula": "Ga", "share_of_atoms": 0.625}, {"formula": "Al", "share_of_atoms": 0.375}], "energy_above_that_mixture_meV_per_atom": 112}, "structure": {"cell": {"a": 8.904, "b": 4.14, "c": 8.241, "beta": 117.44}, "sites": [["Ga", "2a", 0, 0, 0], ["Ga", "4i", 0.2476, 0, 0.8706], ["Ga", "4i", 0.2522, 0, 0.3795], ["Al", "2c", 0, 0, 0.5], ["Al", "4i", 0.4984, 0, 0.2489]], "relaxed_in": "r²SCAN", "before_relaxation": {"source": "a calculated one from the Alexandria database", "space_group": "P-1", "cell": {"a": 4.673, "b": 4.779, "c": 7.151, "alpha": 78.19, "beta": 78.03, "gamma": 68.34}, "sites": [["Ga", "1a", 0, 0, 0], ["Ga", "2i", 0.249, 0.8804, 0.6211], ["Ga", "2i", 0.2581, 0.3703, 0.1286], ["Al", "1g", 0, 0.5, 0.5], ["Al", "2i", 0.4888, 0.2593, 0.7504]]}}, "notes_on_the_results": {"notes": ["DFT reaches this structure both by itself and after a learned potential has taken the relaxation's first steps. No distortion of lower symmetry was looked for, except any that an order of spins or orbitals brings, so the crystal may be unstable against one.", "The crystal's relaxation began in space group P-1 with 8 atoms in the primitive cell, and ended within 0.03 Å of the higher symmetry of space group C2/m.", "No other structure of this formula was found to lie lower.", "No moments survive from a start with parallel spins."]}, "run_times": {"relaxation_and_ground_state": ["The learned potential PET-MAD, first guess at the structure, which DFT may not use (8 atoms): 12 s on 4 vCPUs (AMD EPYC).", "r²SCAN single point, 3 runs (8 atoms): from 12 s (256 k-points, light settings) to 14 s (80 k-points, spin-polarised) on 4 vCPUs (AMD EPYC), summing to 39 s.", "r²SCAN single point (8 atoms, 256 k-points, spin-polarised, light settings): 8 s on 16 vCPUs (AMD EPYC).", "r²SCAN relaxation, 7 runs (8 atoms): from 6 s (108 k-points, 2 steps) to 36 s (720 k-points, 11 steps) on 16 vCPUs (AMD EPYC), summing to 2.2 min.", "r²SCAN single point with band energies (8 atoms, 360 k-points, bands at 889 k-points): 14 s on 16 vCPUs (AMD EPYC).", "Together these used 44 vCPU-minutes."]}}